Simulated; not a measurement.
{"formula": "Eu2GdSbO6", "space_group": "I4/m", "property": "relaxed structure and formation energy", "method": {"name": "r²SCAN", "program": "dft", "known_error": "On oxides and halides in our tests, it missed measured formation enthalpies by 0.07 eV per atom and volumes by 1% on average. Its competing phases and elements may have used any of our builds. Put on one zero, their energies agreed within 0.13 meV per atom in nine of ten, but about one magnetic run in fifty ended in another state."}, "notes": ["A learned potential took the relaxation's first steps, and DFT finished it. No distortion of lower symmetry was looked for, except any that an order of spins or orbitals brings, so the crystal may be unstable against one.", "The values with spin–orbit coupling rest on a further run, with no atom moved and the spins started along c. All the others leave it out.", "The hull is built from a list of measured and predicted phases of these elements, in the same method. Most of those were relaxed by a learned potential and then loosely by DFT, which in a few left the potential's cell as it was.", "A label such as O1 counts that element's sites, in the structure's order.", "r²SCAN can make the volume of a compound of divalent Eu 5% too small.", "Its two gaps alone don't show whether spin–orbit coupling has inverted the bands.", "With spin–orbit coupling a gap in r²SCAN is usually too narrow, unless the bands are inverted, so it needn't be nearer the real one than the gap without.", "r²SCAN can choose the wrong magnetic order, or give one to a crystal that really has none."], "caution": "Some of these results are doubtful; see the notes after them.", "structure": {"cell": {"a": 5.822, "c": 8.432}, "sites": [["Eu", "4d", 0, 0.5, 0.25], ["Gd", "2a", 0, 0, 0], ["Sb", "2b", 0, 0, 0.5], ["O", "4e", 0, 0, 0.2649], ["O", "8h", 0.202, 0.3335, 0]], "relaxed_in": "r²SCAN", "before_relaxation": {"source": "a calculated one from the Open Quantum Materials Database", "space_group": "I4/m", "cell": {"a": 5.735, "c": 8.326}, "sites": [["Eu", "4d", 0, 0.5, 0.25], ["Gd", "2a", 0, 0, 0], ["Sb", "2b", 0, 0, 0.5], ["O", "4e", 0, 0, 0.2629], ["O", "8h", 0.193, 0.3393, 0]]}}, "values": {"formation_energy_eV_per_atom": -2.829, "energy_above_hull_meV_per_atom": 104, "cohesive_energy_eV_per_atom": 5.63, "band_gap_eV": 0.48, "gap_is_direct": true, "least_direct_gap_eV": 0.48, "density_g_per_cm3": 7.89, "volume_Å3_per_atom": 14.29, "magnetic_order": "ferromagnetic", "kind_of_order_is_decided_in_this_method": true, "net_moment_μB_per_formula_unit": 21.0, "formation_energy_with_spin_orbit_eV_per_atom": -2.822, "band_gap_with_spin_orbit_eV": 0.27, "dimensions_of_bonding": 3, "is_polar": false, "nearest_neighbours_Å": {"Sb–O": 1.98, "Gd–O": 2.23, "Eu–O": 2.6}, "neighbours": {"Eu": "8 O (4 at 2.60 and 4 at 2.91 Å) [4 more O at 3.35 Å]", "Gd": "6 O (2 at 2.23 and 4 at 2.27 Å) [GdO₆ octahedron]", "Sb": "6 O (2 at 1.98 and 4 at 1.99 Å) [SbO₆ octahedron]", "O1": "1 Sb at 1.98 Å, 1 Gd at 2.23 Å and 4 Eu at 2.91 Å", "O2": "1 Sb at 1.99 Å, 1 Gd at 2.27 Å and 2 Eu at 2.60 Å"}, "shortest_distances_of_other_pairs_Å": {"Eu–Gd": 3.59, "Eu–Sb": 3.59}, "lowest_mixture_of_other_formulas": [{"formula": "Eu5Sb3O14", "space_group": "R-3m", "share_of_atoms": 0.568, "formation_energy_eV_per_atom": -2.626, "structure_is_by_analogy": true}, {"formula": "Eu2GdO4", "space_group": "Pbam", "share_of_atoms": 0.248, "formation_energy_eV_per_atom": -3.391, "structure_is_by_analogy": true}, {"formula": "Gd2O3", "space_group": "Ia-3", "share_of_atoms": 0.161, "formation_energy_eV_per_atom": -3.722, "structure_is_from": "the Materials Project"}, {"formula": "Sb", "share_of_atoms": 0.023}], "energy_above_that_mixture_meV_per_atom": 104}, "notes_on_the_results": {"notes": ["Through its 8 O, Eu shares edges with 6 Eu, 4 Gd and 4 Sb, and corners with 4 Eu. Through its 6 O, Gd shares edges with 8 Eu, and corners with 6 Sb. Through its 6 O, Sb shares edges with 8 Eu, and corners with 6 Gd.", "The formation energy is relative to distorted bcc Eu (antiferromagnetic in r²SCAN), ferromagnetic hcp Gd, rhombohedral Sb and O₂ molecules.", "Another structure of this formula, one built by analogy with a form of Ba₂GdSbO₆, in space group Fm-3m, lies 60 meV per atom above the crystal.", "Going by its formulas, the lowest mixture of competing phases holds more trivalent Eu than the crystal does. r²SCAN binds that ion too weakly, and so puts the crystal too low against that mixture.", "The band gap is direct, at Γ. Both edges of the gap belong to the majority spin. r²SCAN puts europium's filled 4f states too high, so the real gap may be much wider than r²SCAN's."]}, "run_times": {"relaxation_and_ground_state": ["The learned potential PET-OMat, first guess at the structure, which DFT may not use (10 atoms): 7 s on 4 vCPUs (AMD EPYC).", "r²SCAN single point, 8 runs (spin-polarised): from 12 s (10 atoms, 4×4×4 k-mesh) to 30 s (10 atoms, 300 k-points) on 4 vCPUs (Intel Xeon), summing to 2.6 min.", "r²SCAN single point, 7 runs (spin-polarised): from 12 s to 22 s (both of those: 20 atoms, 64 k-points, light settings) on 16 vCPUs (Intel Xeon), summing to 2.0 min.", "r²SCAN relaxation (10 atoms, 5×5×5 k-mesh, spin-polarised, 6 steps): 11 s on 16 vCPUs (Intel Xeon).", "r²SCAN single point with band energies (10 atoms, 300 k-points, bands at 129 k-points, spin-polarised): 17 s on 16 vCPUs (Intel Xeon).", "r²SCAN single point with band energies, 2 runs (10 atoms, spin-polarised): 14 s (75 k-points, bands at 11 k-points) and 26 s (300 k-points, bands at 3 k-points) on 4 vCPUs (Intel Xeon).", "r²SCAN+SOC single point with band energies, 2 runs (10 atoms, 75 k-points): 11 s (bands at 11 k-points) and 26 s (with a search for the band edges over many further k-points) on 16 vCPUs (Intel Xeon).", "Together these used 63 vCPU-minutes."]}}